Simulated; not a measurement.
{"formula": "MnAu4In", "space_group": "P4/mmm", "property": "magnetocrystalline anisotropy and orbital moments", "method": {"name": "r²SCAN with spin–orbit coupling, in the projected form, by second variation, summed by tetrahedra", "program": "dft", "known_error": "On 20 ferromagnetic metals in our tests, given their measured structures and orders, it had the measured easy direction for 16 and the anisotropy constant within a factor of two for 10, but another order can reverse its sign. r²SCAN has no unique form for spins that can tilt. On 60 random magnets with small cells, in the DFT code but with smearing, older PAW data and coarser k-meshes, the spin–orbit part in its multicollinear form, which we trust less, differed from the projected form's by a median of 21%, and had the other sign for 6. In the projected form, second variation came within 10% of self-consistent runs for 56 of the 58 of those that had both."}, "notes": ["With so heavy an element, second variation can be a third off a self-consistent result.", "The anisotropy is for 0 K, and includes the dipolar energy. We haven't tested the orbital moments against measurements.", "An element's sites are numbered as they come in the structure.", "The remaining notes are on the crystal's structure and ground state.", "r²SCAN can give a metal moments that are too large, or that the real one lacks, and can choose the wrong order."], "caution": "The crystal's structure or ground state is in some doubt; see the notes after the results.", "values": {"anisotropy_constant_MJ_per_m3": -0.56, "anisotropy_energy_meV_per_magnetic_atom": -0.38, "easy_plane_at_right_angles_to": "c", "direction_is_clear_of_the_k_point_error": true, "orbital_moments_μB": {"spins along c": {"Mn": 0.012, "Au2": 0.014}, "spins along a": {"Mn": 0.001, "Au2": 0.02}}}, "structure": {"cell": {"a": 3.541, "c": 8.624}, "sites": [["Mn", "1a", 0, 0, 0], ["Au", "2g", 0, 0, 0.3276], ["Au", "2h", 0.5, 0.5, 0.1584], ["In", "1d", 0.5, 0.5, 0.5]], "relaxed_in": "r²SCAN", "starting_structure": "a calculated one from the Alexandria database"}, "ground_state": {"method": "r²SCAN", "program": "dft", "energy_above_hull_meV_per_atom": 38, "magnetic_order": "antiferromagnetic"}, "notes_on_the_results": {"notes": ["In the calculated order, spins are parallel out to 7.92 Å, and opposed in all of the Mn–Mn pairs at 8.62 Å and in all at 9.32 Å. The real crystal's pattern can be another.", "Spin–orbit coupling is added to the collinear state by second variation. In r²SCAN the spin moments within atomic spheres are Mn ±4.28, Au2 ±0.05 μB.", "The spins lie in the plane at right angles to c. Along c they cost 0.379 meV per magnetic atom more, so K = −0.56 MJ/m³, to within about 0.03 from the k-points and how they are summed.", "In meV per magnetic atom, the energy along a less that along c is made of −0.218 from spin–orbit coupling in second variation with smearing, −0.006 from removing the smearing and −0.155 from the dipolar fields between the atoms (without a sample's shape). Half the change in each element's spin–orbit energy is Mn −0.023, Au −0.086, In −0.048. That splits what two elements cause together equally between them, and would add up to the first part if second order were exact.", "Orbital moments are means over a site's atoms, projected on orthogonalised (Löwdin) atomic orbitals, in second variation, and positive where parallel to the atom's spin.", "The dipolar part is summed over the spin density of the run without spin–orbit coupling. It leaves out each atom's field on itself, taking an atom to be all the points that lie nearest to it. With touching spheres as the atoms, it would be −0.156 meV per magnetic atom, in place of −0.155.", "In its projected form, r²SCAN sees the spin density only along the direction that is being tested, so a tilt of the spins away from that direction has no exchange field.", "The finest k-mesh has 9,801 points. The directions' energies are summed on it by tetrahedra, which have no smearing but converge more slowly with the k-mesh. The density, the spin and orbital moments and the elements' shares have a Gaussian smearing of 0.1 eV. The PAW data and the cutoff, of 528 eV, are the defaults of the DFT code.", "The remaining notes are on the crystal's structure and ground state.", "Against the structure on which the magnetic orders were first compared, the lowest one's relaxation strains the crystal by up to 2.4%."]}, "run_times": {"this_property": ["r²SCAN single point (12 atoms, 363 k-points, spin-polarised): 17 s on 8 vCPUs (Intel Xeon).", "NumPy and SciPy, dipolar sum over the spin density: 4 s on 8 vCPUs (Intel Xeon).", "r²SCAN single point with force-theorem magnetic anisotropy, continued from the converged state, 2 runs (12 atoms, 363 k-points, spin-polarised): 4.5 min (2,904-point k-mesh for the non-self-consistent bands) and 9.4 min (9,801-point k-mesh for the non-self-consistent bands) on 8 vCPUs (Intel Xeon).", "Together these used 1.9 vCPU-hours."]}}